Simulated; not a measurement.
{"formula": "BaMoO3", "space_group": "P4/mmm", "property": "a calculation that gave no result", "of": {"calculation": "a search for hops in a learned potential", "settings": {"ion": "O", "by": "interstitial"}}, "method": {"name": "a search for hops in a learned potential, for the crystal as relaxed in r²SCAN+U (U = 2.7 eV on Mo)", "program": "UPET 0.3.1, and the DFT code"}, "notes": ["The remaining notes are on the crystal's structure and ground state.", "r²SCAN+U can choose the wrong magnetic order, or give one to a crystal that really has none.", "With a U, an order of the d orbitals can distort a crystal far more than it really does."], "caution": "Some of these results are doubtful; see the notes after them.", "structure": {"cell": {"a": 4.135, "c": 3.965}, "sites": [["Ba", "1a", 0, 0, 0], ["Mo", "1d", 0.5, 0.5, 0.5], ["O", "1c", 0.5, 0.5, 0], ["O", "2e", 0, 0.5, 0.5]], "relaxed_in": "r²SCAN+U (U = 2.7 eV on Mo)", "starting_structure": "a calculated one from the Materials Project"}, "ground_state": {"method": "r²SCAN+U", "program": "dft", "energy_above_hull_meV_per_atom": 20, "magnetic_order": "antiferromagnetic"}, "notes_on_the_results": {"notes": ["No barrier is given for interstitial O, since the search in the learned potential failed to reach the saddle of a hop that may decide the barrier. So DFT had no sound path to calculate. The search ran in the learned potential PET-OMat, in a supercell of 80 atoms that repeats every 11.5 Å, with the crystal's lattice held. The interstitial and its saddles were then relaxed again in a cell of 320 atoms (16.5 Å), whose energies are given. In PET-OMat the perfect supercell is slightly unstable: relaxed from small random shifts, its atoms end up to 0.04 Å from their sites, and its energy falls by 1.1 meV per atom, or 0.09 eV in all. The hops are those of the distorted supercell, with one of each kind standing for the rest. The interstitial is a pair of O atoms 2.18 Å apart that share one O1 site. Energies are counted from the interstitial's lowest form. The lowest hops are one in which 4 atoms move together, by 2.21, 2.21, 1.09 and 1.09 Å, with its saddle at 0.47 eV (0.73 in the smaller cell); another in which 4 atoms move together, by 2.21, 2.21, 1.09 and 1.09 Å, at 0.83 eV; one in which 3 atoms move together, by 1.95, 1.09 and 1.09 Å, at 0.89 eV; one in which 3 atoms move together, by 4.25, 1.09 and 1.09 Å, at 1.09 eV. Of 18 candidate hops, 10 were followed to a saddle, and 6 of those proved to be several hops in a row. As the potential relaxes them, without DFT, the hops that it followed to a saddle cross the crystal in the bc plane at 0.47 eV, which fails a check and may be far off. That figure doesn't count as a value. Halfway along, and roughly relaxed by the potential in the smaller cell, one hop whose saddle wasn't reached lies at 0.87 eV. The search broke down there, so that is no result. Its band had its highest image at 28.26 eV when given up, which is no result either. Every barrier, place, length and energy here, but the perfect crystal's, comes from structures that the learned potential relaxed and DFT didn't. Fixed settings of the search for hops, unless a run says otherwise: BFGS relaxes the defect's forms to 0.015 eV/Å or for 150 steps, whichever comes first. A band starts with 5 to 9 images between its ends, and has springs of 1 eV/Å² and the improved tangent. FIRE moves it to 0.3 eV/Å or for 25 steps, and then, with its top image climbing and looser limits for the others, to 0.04 eV/Å or for 80 steps. A band that passes a resting place is split there. A top image that hasn't settled is then moved on its own, by BFGS. A hop is given up if its ends relax to other places, if over 0.12 eV/Å is left on its top image, or if an atom jumps over 2.2 Å between images. In a larger cell BFGS relaxes each form and saddle to 0.01 eV/Å or for 110 steps, with a saddle kept from moving along its band. Any band still running 120 minutes into the search is stopped, and so is any relaxation at 180 minutes. Within one search, any second potential only recalculates the energies, with no atom moved, and its figures aren't given here.", "In hindsight, the atoms don't move in step in the hop whose moves are 1.95, 1.09 and 1.09 Å, though they're said to move together. At the top of its path, at least one of them has under a third of the fastest one's pace, for the length of its move.", "The remaining notes are on the crystal's structure and ground state.", "The crystal's relaxation began in space group Pm-3m with 5 atoms in the primitive cell, and didn't keep that symmetry.", "The crystal lies 20 meV per atom above another structure of this formula, one built by analogy with a form of SrMoO₃, in space group P4/mmm too but with its atoms arranged differently.", "Against the structure on which the magnetic orders were first compared, the lowest one's relaxation strains the crystal by up to 3.0%.", "The Mo ions lie on a symmetry axis and, by a rough count from the net moment, may have their d level partly filled. Uniform strains that split it led to no clearly lower state, but only parallel spins, which gained nothing by it, were started from a Jahn–Teller distortion that alternates from ion to ion. So r²SCAN+U could have missed a gap that needs such a distortion, or an order of the orbitals or charges.", "The crystal comes out as a metal with its U, which suits insulators: a U favours moments, and an order of charges or orbitals that would open a gap can be missed."]}, "run_times": {"this_calculation": ["The learned potential PET-OMat, relaxations and nudged elastic bands for an interstitial's hops (81 atoms, at least 10 paths, minima and saddles relaxed again with 321 atoms): 22 min on 16 vCPUs (Intel Xeon)."]}}